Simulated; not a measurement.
{"formula": "ZnGa2O4", "space_group": "Imma", "property": "barrier to an ion's migration", "of": {"ion": "Zn", "charge": 2, "mechanism": "interstitial", "path": "the easiest"}, "method": {"name": "r²SCAN in a supercell, on paths from nudged elastic bands in the learned potential PET-MAD", "program": "The DFT code, with UPET 0.3.1 and ASE 3.30 for the paths", "known_error": "For insulators' own interstitials we have compared only four barriers with measurements, and plain r²SCAN was 0.2 to 0.4 eV too low for F in three fluorites, and 0.06 for Ag in AgBr."}, "notes": ["The barrier is the least energy, above the lowest form of one isolated interstitial, at which the hops that were found join into an endless path. The energy to make the interstitial, its binding to other defects, and zero-point motion are left out.", "The supercell has 56 atoms and repeats every 8.3 Å, with the crystal's lattice held. The interstitial is made by adding Zn²⁺, against a uniform background charge, so no polaron goes with it.", "The potential's own figures and the hops' lengths come from structures that the learned potential PET-MAD relaxed and DFT didn't. The potential was trained on r²SCAN, and has no notion of charge.", "The search follows a limited number of forms and hops, and can miss a lower path.", "Fixed settings of the search for hops, unless a run says otherwise: BFGS relaxes the defect's forms to 0.015 eV/Å or for 150 steps, whichever comes first. Each hop is first relaxed halfway along, in up to 5 of the roomiest ways past the atoms in between. Only hops that may bear on a barrier, and a few more, get a band, by one of those ways. Another way gets one only if its middle lies below that band's top, so a lower way can be missed. A band starts with 5 to 9 images between its ends, and has springs of 1 eV/Å² and the improved tangent. FIRE moves it to 0.3 eV/Å or for 25 steps, and then, with its top image climbing and looser limits for the others, to 0.04 eV/Å or for 80 steps. A band that passes a resting place is split there. A top image that hasn't settled is then moved on its own, by BFGS. A hop is given up if its ends relax to other places, if over 0.12 eV/Å is left on its top image, or if an atom jumps over 2.2 Å between images. In a larger cell BFGS relaxes each form and saddle to 0.01 eV/Å or for 110 steps, with a saddle kept from moving along its unstable mode, or along its band if none is found. It counts as lost there if its fastest atom's distance to one of its 4 nearest neighbours changes by over 0.3 Å. Any band still running 120 minutes into the search is stopped, and so is any relaxation at 180 minutes.", "Fixed settings of the denser bands in PET-MAD: up to 12 hops that still have no saddle, and may decide the easiest path or the barrier that was asked for, get such bands from two starts, and keep the lower. Those have 7 to 35 images between their ends, whatever number the run has set, and springs of 5 eV/Å². FIRE moves them whole for up to 250 steps, and only then do their top images climb, by BFGS. They are given up 220 minutes into the search, and in this potential the search's other two limits on time are 180 minutes longer than usual.", "Fixed settings of DFT's correction of a hop: it takes up to 10 quasi-Newton steps, which start from the potential's force constants and move no atom over 0.2 Å. They end once the next is predicted to change the energy by under 0.02 eV, or 0.06 after the last that is allowed, and that change is added. A saddle whose first forces reach 0.15 eV/Å (rms) is also tested by a step off it, if any step is left.", "The remaining notes are on the crystal's structure and ground state.", "The gap of an oxide of Zn, Cd, In or tetravalent Sn in r²SCAN is often half the real one."], "values": {"barrier_eV": 0.1, "path_crosses_the_crystal": "along a", "hops_calculated_in_DFT": [{"between": "form A and form A", "atoms_move_by_Å": [1.77, 1.77], "saddle_above_the_lowest_form_eV": 0.1}], "energy_above_the_lowest_form_eV": {"form A": 0.0, "form B": 0.15}, "neighbours_of_the_ion_that_moves_farthest": {"at_the_limiting_saddle": "3 O at 1.84 to 1.87 Å, 1 more O at 2.27 Å and 3 Ga at 2.65 to 3.05 Å", "nearest_other_atom_there": "Zn at 2.44 Å", "nearest_O_there_had_they_not_moved": "1.65 to 1.81 Å"}, "by_the_learned_potential_alone": {"barrier_without_size_correction_eV": 0.19, "energies_along_the_limiting_hop_without_size_correction_eV": [0.0, 0.05, 0.15, 0.19, 0.14, 0.05, 0.01], "limiting_hop_bows_by_Å": 0.0}}, "structure": {"cell": {"a": 5.811, "b": 5.934, "c": 8.328}, "sites": [["Zn", "4c", 0.25, 0.25, 0.25], ["Ga", "4a", 0, 0, 0], ["Ga", "4e", 0, 0.25, 0.6347], ["O", "8h", 0, 0.005, 0.2354], ["O", "8i", 0.2352, 0.25, 0.9979]], "relaxed_in": "r²SCAN", "starting_structure": "a guess, made by putting other elements into another crystal's structure, and relaxing or resizing it with learned potentials"}, "ground_state": {"method": "r²SCAN", "program": "dft", "energy_above_hull_meV_per_atom": 57, "magnetic_order": "none"}, "notes_on_the_results": {"notes": ["As the potential relaxes it in this supercell, without DFT, the interstitial can rest in several forms. Form A is at (0.50, 0.25, 0.13), with 4 O at 1.92 Å, 1 Ga at 2.49 Å and 2 Zn at 2.38 Å. Form B, which is 0.10 eV higher, is at (0.29, 0.75, 0.19), with 3 O at 1.85 to 2.00 Å, 2 more O at 2.25 Å and 2 Ga at 2.43 Å (1 atom of Ga has moved 1.4 Å). Form C, which is 0.64 eV higher, is at (0.28, 0.01, 0.09), with 4 O at 1.87 to 2.01 Å, 3 Ga at 2.42 to 2.81 Å and 1 Zn at 2.41 Å.", "The barrier isn't corrected for the strain between the defect and its periodic copies, which is often worth 0.1 eV. The potential's correction, from a cell of 224 atoms (14.3 Å), wasn't applied, since it would cancel over half of the barrier: it is −0.11 eV. With the larger cell's energies, the potential's own barrier would go from 0.19 to 0.08 eV. No elastic band was run there, and its forms and saddles were only relaxed again, so one of them may have turned into another. By a sum over point charges, the charge's interaction with its copies makes the barrier too high by about 0.6 eV divided by the static permittivity, which wasn't calculated.", "On the potential's interstitial and saddle, r²SCAN found forces of 0.14 eV/Å (rms). Relaxing them in r²SCAN moved atoms by up to 0.05 Å. That took 1 step for the interstitial and 1 step for the saddle.", "Of 11 candidate hops, the potential has a finished band for 9. With no correction for the cell's size, it has the limiting hop's top at 0.19 eV. The lowest hops that this calculation left to the potential are one from form B to form B, of 2.38 Å along a, with its top at 0.57 eV by a path that bows 2.6 Å; one from form A to form C, in which 2 atoms move, but not in step, by 2.00 and 1.77 Å, at 0.83 eV; one from form A to form C, of 1.95 Å, at 0.83 eV. Those with no finished band include one from form B to form C, of 1.75 Å, whose roughly relaxed middle lies at 1.23 eV.", "Joining hops into one network in all three directions takes 0.86 eV with a size correction, by a calculation that rests partly on structures which only the potential relaxed.", "In the supercell the potential has 0.19 eV for the saddle that limits its own easiest path, and on the same structures, with no atom moved, a second potential, PET-OMat, has 0.13 eV.", "The remaining notes are on the crystal's structure and ground state.", "The crystal lies 57 meV per atom above another structure of this formula, one from the Materials Project in space group Fd-3m."]}, "run_times": {"this_property": ["The learned potential PET-MAD, relaxations and nudged elastic bands for an interstitial's hops, then single points of the smaller cell in PET-OMat (57 atoms, at least 9 paths, minima and saddles relaxed again with 225 atoms): 42 min on 16 vCPUs (AMD EPYC).", "The learned potential PET-MAD, finite-difference Hessian to precondition DFT's steps, 3 runs (57 atoms): 34 to 35 s each on 4 vCPUs (Intel Xeon), summing to 1.7 min.", "r²SCAN single point, 6 runs (57 atoms, 1 k-point, charged cell): 9 to 14 s each on 4 vCPUs (AMD EPYC), summing to 74 s.", "Together these used 11 vCPU-hours."]}}